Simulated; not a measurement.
{"formula": "La3NiInS7", "space_group": "P6_3", "property": "band gap and magnetic moments under pressure", "method": {"name": "r²SCAN, from cells of slightly less and more volume with the shape and atoms relaxed, at 0 K", "program": "dft", "known_error": "In our tests of r²SCAN on nine mostly stiff crystals without moments, the gap's dE/d ln V was on average 1.0 eV from the measured one and its dE/dP 7 meV per GPa, though a soft crystal's error per GPa can be many times that, and those tests say nothing of a magnet's slopes."}, "notes": ["The remaining notes are on the crystal's structure and ground state.", "r²SCAN can choose the wrong magnetic order, or give one to a crystal that really has none."], "caution": "Some of these results are doubtful; see the notes after them.", "structure": {"cell": {"a": 10.111, "c": 6.391}, "sites": [["La", "6c", 0.1541, 0.3734, 0], ["Ni", "2a", 0, 0, 0.3247], ["In", "2b", "1/3", "2/3", 0.4296], ["S", "2b", "1/3", "2/3", 0.806], ["S", "6c", 0.0809, 0.5642, 0.2648], ["S", "6c", 0.0939, 0.2203, 0.5874]], "relaxed_in": "r²SCAN", "starting_structure": "a measured one from the Crystallography Open Database"}, "values": {"gap_slope_with_pressure_meV_per_GPa": null, "gap_slope_with_log_volume_eV": null, "least_direct_gap_slope_with_log_volume_eV": 0.94, "log_moment_slope_with_log_volume": 0.08, "hydrostatic_bulk_modulus_GPa": 55.7}, "ground_state": {"method": "r²SCAN", "program": "dft", "energy_above_hull_meV_per_atom": 8, "band_gap_eV": 1.7, "magnetic_order": "antiferromagnetic"}, "notes_on_the_results": {"notes": ["With 2% less and more volume (steps of 0.02 in ln V), and the shape and atoms relaxed, in the same magnetic order, the pressure changes by +1.15 and −1.08 GPa, which is a bulk modulus of 55.7 GPa. Each 1% of volume changes a by 0.32% and c by 0.36%.", "The r²SCAN gap changes by −48 meV when squeezed and by +25 meV when stretched. Those make no single slope. The squeezed side alone gives a dE/d ln V of 2.40 eV and the stretched side 1.23, and neither counts as a result.", "The least direct gap changes by −20 meV when squeezed and by +18 meV when stretched, so its dE/d ln V is 0.94 eV and its dE/dP is −16.9 meV per GPa.", "The integral of the spin density's size, which is 0.16 μB per atom, changes by −0.16% when squeezed and by +0.16% when stretched, so d ln m/d ln V is 0.08.", "A slope of under 1 eV in the volume is within the method's error, so even its sign is unsure.", "The remaining notes are on the crystal's structure and ground state.", "Without a U, the gap in r²SCAN of a compound with moments on an open d shell can be several times too narrow."]}, "run_times": {"this_property": ["r²SCAN relaxation in a fixed cell, 5 runs (24 atoms, 96 k-points, spin-polarised): from 41 s (1 step) to 1.9 min (5 steps) on 16 vCPUs (AMD EPYC), summing to 7.5 min.", "r²SCAN single point with band energies, 3 runs (24 atoms, 96 k-points, spin-polarised): from 71 s (bands at 41 k-points) to 85 s (bands at 43 k-points) on 16 vCPUs (AMD EPYC), summing to 3.9 min.", "Together these used 3.0 vCPU-hours."]}}